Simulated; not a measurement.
{"formula": "CuMn2CrO6", "space_group": "P1", "property": "phonon spectrum", "method": {"name": "harmonic phonons by finite displacements in r²SCAN+U", "program": "The DFT code for the forces and phonopy 4.13 for the interpolation, with our own scripts for the force constants and sums", "known_error": "In our tests on crystals that r²SCAN makes magnetic metals, the highest optical frequency at Γ, without any longitudinal shift, was typically 4% from the measured one and at worst 19% (12 crystals), but it gave a stable ferromagnet (hcp Co) a large imaginary mode in two programs."}, "notes": ["The force constants are from frozen waves at 8 distinct wavevectors, on a superlattice that is at least 9 Å across.", "The electrons are smeared by 0.15 eV, which weakens any anomaly that comes from the Fermi surface.", "On a superlattice under 10 Å across the displacements may be off by 5% or more, since it has few of the long waves on which they rest.", "The sums over the modes are given whether or not the crystal survives to each temperature, and leave out anharmonicity, thermal expansion, the electrons' part and the spins' part.", "The forces are those of its calculated ferrimagnetic order at 0 K.", "The k-points can move a metal's low modes far: in our tests a denser mesh raised one by half in one metal, and made a large imaginary one real in another.", "An instability that the Fermi surface causes between the calculated wavevectors could be missed, as could a weak one to a uniform strain.", "The Debye temperature is that of a Debye spectrum with the same mean frequency, and can lie far from the usual one, which rests on the sound waves.", "The dispersion's lines are in the reciprocal axes of the conventional cell, and run from Γ up to the wave that doubles the primitive cell. A point with * is interpolated, which is least sure for the lowest branches, and can make a real mode imaginary. On a superlattice under 10 Å across, a low mode with * can be off by half or more, as one was in our test of HfVGe.", "Wavevectors q are in the reciprocal axes of the conventional cell.", "The remaining notes are on the crystal's structure and ground state.", "r²SCAN binds monovalent Cu in oxides too weakly against divalent Cu and the metal, by about 0.1 eV for each Cu atom in our test against measurement. So it makes Cu₂O unstable against CuO and Cu, though the real one is stable.", "r²SCAN+U can choose the wrong magnetic order, or give one to a crystal that really has none.", "With a U, an order of the d orbitals can distort a crystal far more than it really does."], "caution": "Some of these results are doubtful; see the notes after them.", "structure": {"cell": {"a": 4.878, "b": 4.991, "c": 5.24, "alpha": 63.92, "beta": 89.06, "gamma": 62.34}, "sites": [["Cu", "1a", 0, 0, 0], ["Mn", "1a", 0.2854, 0.4409, 0.8717], ["Mn", "1a", 0.7994, 0.4135, 0.3994], ["Cr", "1a", 0.4885, 0.0295, 0.4674], ["O", "1a", 0.0868, 0.2348, 0.1824], ["O", "1a", 0.1873, 0.2363, 0.674], ["O", "1a", 0.4352, 0.4881, 0.1914], ["O", "1a", 0.5585, 0.5647, 0.6537], ["O", "1a", 0.7089, 0.8753, 0.1985], ["O", "1a", 0.875, 0.9482, 0.6651]], "relaxed_in": "r²SCAN+U (U = 1.7 eV on Mn and 1 eV on Cr)", "starting_structure": "a calculated one from the Alexandria database"}, "values": {"has_imaginary_modes": false, "highest_frequency_cm-1": 643, "optical_frequencies_at_gamma_cm-1": [159, 192, 221, 232, 267, 281, 294, 303, 319, 366, 380, 391, 396, 407, 429, 442, 462, 474, 494, 500, 517, 531, 564, 573, 578, 610, 640], "frequencies_at_zone_boundary_cm-1": {"q = (0, 0, 1/2)": [99, 122, 135, 164, 169, 219, 248, 248, 276, 292, 302, 346, 350, 373, 382, 398, 410, 419, 455, 462, 477, 487, 498, 538, 545, 558, 572, 594, 614, 632], "q = (0, 1/2, 0)": [114, 144, 156, 180, 196, 206, 223, 239, 257, 270, 296, 335, 355, 368, 379, 398, 407, 416, 455, 465, 480, 497, 520, 536, 549, 554, 577, 602, 607, 635], "q = (1/2, 0, 0)": [121, 137, 153, 164, 165, 199, 248, 266, 278, 286, 296, 315, 338, 377, 379, 387, 420, 426, 445, 460, 491, 493, 507, 522, 528, 554, 581, 599, 617, 638], "q = (1/2, 1/2, 0)": [122, 129, 145, 159, 185, 221, 229, 252, 265, 288, 306, 317, 339, 353, 362, 394, 412, 429, 459, 468, 478, 486, 505, 522, 553, 565, 572, 606, 611, 639], "q = (1/2, 1/2, 1/2)": [122, 148, 154, 169, 173, 206, 226, 251, 264, 276, 318, 328, 331, 355, 378, 394, 413, 426, 454, 464, 484, 486, 524, 541, 556, 560, 562, 590, 601, 642], "q = (0, 1/2, 1/2)": [125, 139, 158, 160, 176, 217, 233, 250, 266, 284, 289, 336, 346, 361, 377, 389, 415, 421, 455, 468, 476, 489, 502, 529, 555, 567, 583, 585, 595, 640], "q = (1/2, 0, 1/2)": [131, 150, 160, 163, 188, 209, 223, 239, 255, 281, 301, 319, 339, 362, 375, 386, 416, 433, 464, 477, 482, 501, 516, 533, 549, 550, 582, 594, 601, 638]}, "dispersion_cm-1": {"(ζ, 0, 0)": {"ζ = 0": [0, 0, 0, 159, 192, 221, 232, 267, 281, 294, 303, 319, 366, 380, 391, 396, 407, 429, 442, 462, 474, 494, 500, 517, 531, 564, 573, 578, 610, 640], "ζ = 1/4*": [68, 85, 130, 158, 187, 211, 221, 268, 274, 287, 312, 327, 350, 377, 379, 396, 415, 429, 444, 458, 482, 499, 504, 518, 532, 555, 574, 590, 614, 639], "ζ = 1/2": [121, 137, 153, 164, 165, 199, 248, 266, 278, 286, 296, 315, 338, 377, 379, 387, 420, 426, 445, 460, 491, 493, 507, 522, 528, 554, 581, 599, 617, 638]}, "(0, ζ, 0)": {"ζ = 0": [0, 0, 0, 159, 192, 221, 232, 267, 281, 294, 303, 319, 366, 380, 391, 396, 407, 429, 442, 462, 474, 494, 500, 517, 531, 564, 573, 578, 610, 640], "ζ = 1/4*": [71, 90, 127, 164, 196, 207, 221, 251, 266, 288, 312, 327, 354, 374, 389, 401, 405, 422, 448, 461, 485, 498, 504, 521, 541, 558, 579, 586, 610, 639], "ζ = 1/2": [114, 144, 156, 180, 196, 206, 223, 239, 257, 270, 296, 335, 355, 368, 379, 398, 407, 416, 455, 465, 480, 497, 520, 536, 549, 554, 577, 602, 607, 635]}, "(0, 0, ζ)": {"ζ = 0": [0, 0, 0, 159, 192, 221, 232, 267, 281, 294, 303, 319, 366, 380, 391, 396, 407, 429, 442, 462, 474, 494, 500, 517, 531, 564, 573, 578, 610, 640], "ζ = 1/4*": [59, 71, 131, 158, 179, 206, 232, 265, 276, 293, 310, 336, 359, 377, 383, 400, 406, 426, 448, 459, 477, 491, 503, 522, 538, 558, 579, 588, 604, 640], "ζ = 1/2": [99, 122, 135, 164, 169, 219, 248, 248, 276, 292, 302, 346, 350, 373, 382, 398, 410, 419, 455, 462, 477, 487, 498, 538, 545, 558, 572, 594, 614, 632]}}, "density_of_states": {"bin_width_cm-1": 40, "percent_of_modes": [0, 1, 2, 7, 7, 7, 6, 7, 7, 9, 7, 8, 9, 8, 8, 6, 1]}, "mean_frequency_cm-1": 379, "mean_frequency_by_element_cm-1": {"Cu": 195, "Mn": 294, "Cr": 322, "O": 448}, "debye_temperature_of_the_mean_frequency_K": 727, "widest_gap_cm-1": 15, "branch_groups": [{"branches": 18, "range_cm-1": [0, 434], "kinetic_energy_percent": {"O": 42, "Mn": 29, "Cu": 16, "Cr": 13}}, {"branches": 11, "range_cm-1": [442, 617], "kinetic_energy_percent": {"O": 87}}, {"branches": 1, "range_cm-1": [632, 643], "kinetic_energy_percent": {"O": 94}}], "zero_point_energy_meV_per_atom": 70.5, "vibrational_free_energy_meV_per_atom": {"50 K": 70, "100 K": 70, "200 K": 63, "298 K": 50, "600 K": -25, "1000 K": -181}, "vibrational_entropy_J_per_K_mol_atoms": {"50 K": 0.5, "100 K": 2.8, "200 K": 9.5, "298 K": 16.1, "600 K": 31.0, "1000 K": 43.1}, "isochoric_heat_capacity_J_per_K_mol_atoms": {"50 K": 1.4, "100 K": 5.8, "200 K": 14.1, "298 K": 18.7, "600 K": 23.1, "1000 K": 24.2}, "isochoric_specific_heat_at_298_K_J_per_g_K": 0.581, "mean_on_site_force_constant_N_per_m": {"Cu": 171, "Mn": 333, "Cr": 370, "O": 205}, "rms_displacement_along_one_axis_at_298_K_Å": {"Cu": 0.071, "Mn": 0.06, "Cr": 0.058, "O": 0.071}, "rms_displacement_along_one_axis_at_0_K_Å": {"Cu": 0.04, "Mn": 0.036, "Cr": 0.036, "O": 0.052}, "rms_displacement_by_axis_at_298_K_Å": {"Cu": {"a": 0.067, "b": 0.068, "c": 0.066}, "Mn": {"a": 0.057, "b": 0.059, "c": 0.057}, "Cr": {"a": 0.056, "b": 0.057, "c": 0.058}, "O": {"a": 0.069, "b": 0.069, "c": 0.071}}}, "ground_state": {"method": "r²SCAN+U", "program": "dft", "energy_above_hull_meV_per_atom": 38, "magnetic_order": "ferrimagnetic", "kind_of_order_is_decided_in_this_method": false}, "notes_on_the_results": {"notes": ["The zone's boundary is listed only where a wave doubles the cell. The softest mode there has 36% of its kinetic energy on O, 31% on Mn and 27% on Cr.", "It's calculated as a metal, without LO–TO splitting, so if the real crystal has a gap, the top of each band of modes may be too low.", "Its d or f orbitals are ordered, and how its modes split depends on which of their states the search found.", "The remaining notes are on the crystal's structure and ground state.", "The crystal's relaxation began in space group R3 with 10 atoms in the primitive cell, and didn't keep that symmetry.", "The gap depends on the magnetic order: on the k-points of the final runs in r²SCAN+U, an order with opposed spins at +13.4 meV per Cu or Mn or Cr atom has a gap of about 0.5 eV, where the given order has none.", "The crystal comes out as a metal with its U, which suits insulators: a U favours moments, and an order of charges or orbitals that would open a gap can be missed."]}, "run_times": {"this_property": ["r²SCAN+U single point, 280 runs (spin-polarised): from 52 s (20 atoms, 384 k-points) to 12 min (40 atoms, 192 k-points) on 16 vCPUs, summing to 17 h.", "phonopy, phonon spectrum and thermal properties from given force constants (10 atoms): 4 s on 4 vCPUs (AMD EPYC).", "phonopy, phonon density of states from given force constants (10 atoms): 2 s on 4 vCPUs (AMD EPYC).", "phonopy, phonon dispersion from given force constants (10 atoms): 2 s on 4 vCPUs (AMD EPYC).", "Together these used 266 vCPU-hours."]}}